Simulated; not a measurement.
{"formula": "SrCaZnBi2", "space_group": "Cmc2_1", "property": "Seebeck coefficient against doping and temperature", "of": {"carriers": "electrons"}, "method": {"name": "Boltzmann equation at a constant relaxation time, on HSE06's bands with spin–orbit coupling, as our own script fitted them to its levels and r²SCAN's", "program": "The DFT code and BoltzTraP2 26.3.1", "known_error": "In our tests on five undoped semimetals at 300 K, it had the wrong sign in two, and missed the measured coefficients by 8 to 79 μV/K, while it gave another, Fe₂VAl, a false gap of about 1 eV. In later tests with the DFT code on ScAs and WSi₂, whose bands overlap by over 1 eV, it had the right signs, and missed their small coefficients by up to 7 μV/K. Our only test on a doped crystal whose bands overlap by over 0.1 eV in r²SCAN was Cu₃SbSe₄, which is really a semiconductor, and there it missed measured coefficients by up to 370 μV/K. Our checks add no k-points between the lines that a note describes, so a value can occasionally be off by several times what they show, above all where many bands cross near an edge, as in a supercell."}, "notes": ["Each mass is that of one parabolic band with as many electrons and the same conductivity or Seebeck coefficient. Those are of the electrons alone, and count the undoped crystal's own among them.", "The values without an axis are for grains of all orientations side by side.", "While one sign of carrier conducts, the coefficient depends on how the relaxation time changes with energy, and not on its length. The second set of values has scattering in proportion to the density of states, which in doped crystals missed measurements by more, nearly always falling short, and sometimes had the wrong sign. Among undoped semimetals it had the measured sign in CoSi, NbP, NbAs, TaAs and ScAs, but on r²SCAN's bands not in Fe₂VAl.", "Doping only moves the Fermi level in the static crystal's bands, which is crude at 10²¹ per cm³. Phonon drag and polarons are left out, and whether the crystal can be so doped or so heated isn't calculated.", "The remaining notes are on the crystal's structure and ground state.", "Without spin–orbit coupling, the gap in r²SCAN+rVV10 of a compound of Pb, Bi or Po can be far wider than the real one, as it is in PbTe and Bi₂Te₃.", "With spin–orbit coupling a gap in r²SCAN+rVV10 is usually too narrow, so it needn't be nearer the real one than the gap without."], "caution": "Some of these results are doubtful; see the notes after them.", "values": {"net_doping_per_cm3": [1e+18, 1e+19, 1e+20, 1e+21], "seebeck_coefficient_microvolt_per_K": {"300 K": [-14, -25, -52, -12], "600 K": [-21, -33, -84, -31], "900 K": [-24, -34, -94, -51]}, "seebeck_coefficient_with_scattering_by_density_of_states_microvolt_per_K": {"300 K": [-11, -23, -28, 0], "600 K": [-12, -20, -43, 8], "900 K": [-9, -14, -38, 12]}, "seebeck_coefficient_by_axis_microvolt_per_K": {"a": {"300 K": [-56, -63, -54, -14], "600 K": [-78, -86, -96, -32], "900 K": [-89, -96, -120, -50]}, "b": {"300 K": [26, 16, -40, -15], "600 K": [51, 40, -44, -58], "900 K": [69, 61, -18, -92]}, "c": {"300 K": [38, 32, -53, -4], "600 K": [47, 37, -66, -16], "900 K": [49, 40, -50, -35]}}, "conductivity_over_relaxation_time_1e18_per_ohm_m_s": {"300 K": [4.0, 4.1, 9.3, 54], "600 K": [5.6, 5.7, 9.7, 53], "900 K": [7.7, 7.8, 11, 50]}, "conductivity_over_relaxation_time_by_axis_1e18_per_ohm_m_s": {"a": {"300 K": [6.4, 7.0, 20, 130], "600 K": [9.2, 9.8, 21, 130], "900 K": [13, 13, 22, 120]}, "b": {"300 K": [2.3, 2.2, 3.4, 8.2], "600 K": [3.1, 3.0, 3.5, 9.6], "900 K": [4.3, 4.1, 4.0, 11]}, "c": {"300 K": [3.3, 3.1, 4.3, 22], "600 K": [4.4, 4.2, 5.0, 21], "900 K": [5.9, 5.8, 6.0, 21]}}, "undoped_seebeck_coefficient_microvolt_per_K": {"300 K": -13, "600 K": -20, "900 K": -23}, "undoped_seebeck_coefficient_with_scattering_by_density_of_states_microvolt_per_K": {"300 K": -9, "600 K": -11, "900 K": -9}, "undoped_seebeck_coefficient_by_axis_microvolt_per_K": {"a": {"300 K": -55, "600 K": -77, "900 K": -88}, "b": {"300 K": 27, "600 K": 52, "900 K": 70}, "c": {"300 K": 39, "600 K": 48, "900 K": 49}}, "undoped_conductivity_over_relaxation_time_1e18_per_ohm_m_s": {"300 K": 4.0, "600 K": 5.6, "900 K": 7.7}, "undoped_conductivity_over_relaxation_time_by_axis_1e18_per_ohm_m_s": {"a": {"300 K": 6.3, "600 K": 9.1, "900 K": 13}, "b": {"300 K": 2.3, "600 K": 3.2, "900 K": 4.3}, "c": {"300 K": 3.4, "600 K": 4.4, "900 K": 5.9}}, "undoped_carriers_of_each_sign_per_cm3": {"300 K": 2.1e+19, "600 K": 3.2e+19, "900 K": 4.7e+19}, "fermi_level_above_the_conduction_band_bottom_eV": {"300 K": [0.06, 0.07, 0.19, 0.62], "600 K": [0.06, 0.07, 0.18, 0.61], "900 K": [0.06, 0.07, 0.17, 0.58]}, "conductivity_mass_in_electron_masses": {"300 K": [0.29, 0.29, 0.31, 0.52], "600 K": [0.3, 0.3, 0.32, 0.54], "900 K": [0.32, 0.33, 0.34, 0.56]}, "seebeck_mass_in_electron_masses": {"300 K": [0.39, 0.39, 0.4, 0.41], "600 K": [0.4, 0.4, 0.42, 0.52], "900 K": [0.43, 0.43, 0.44, 0.58]}, "highest_power_factor_over_relaxation_time_1e10_W_per_m_K2_s": {"300 K": 2.7, "600 K": 9.2, "900 K": 17}, "doping_at_that_power_factor_per_cm3": {"300 K": 4e+20, "600 K": 3e+20, "900 K": 4e+20}, "seebeck_coefficient_at_that_power_factor_microvolt_per_K": {"300 K": -29, "600 K": -60, "900 K": -82}, "overlap_of_these_bands_eV": 0.13}, "structure": {"cell": {"a": 4.693, "b": 17.901, "c": 7.327}, "sites": [["Sr", "4a", 0, 0.2024, 0], ["Ca", "4a", 0, 0.0142, 0.2841], ["Zn", "4a", 0, 0.4105, 0.124], ["Bi", "4a", 0, 0.1637, 0.5214], ["Bi", "4a", 0, 0.4341, 0.5093]], "relaxed_in": "r²SCAN+rVV10", "starting_structure": "a calculated one, made by putting other elements into a structure from the Materials Project or the Crystallography Open Database and relaxing it with the learned potential PET-OMat"}, "ground_state": {"method": "r²SCAN+rVV10", "program": "dft", "energy_above_hull_meV_per_atom": 0, "magnetic_order": "none"}, "notes_on_the_results": {"notes": ["The bands are r²SCAN's, corrected by a fit to HSE06's own levels at 42 k-points. Near the edges the fit misses a point that is left out of it by about 3 meV, on average.", "The bands have an overlap of 0.13 eV, against an overlap of 0.13 eV in r²SCAN with spin–orbit coupling. A narrow gap or an overlap can change much with the method, and these results with it.", "Within 0.3 eV of their bottom, the conduction bands have minima at the zone-boundary point k = (0, 1, 0) (one valley). Here k is in the reciprocal axes of the conventional cell. Valleys with a barrier of under 15 meV between them count as one. Where two bands cross, the interpolation can make the crossing look like a valley.", "The sums count the calculated bands' states within 1.2 eV of the band edges, with BoltzTraP2's limit on the Fermi function's argument (fd._FD_XMAX) set to 60. For the second set, our script finds the mean squared velocity at each energy in bins of 0.005 meV, on up to eight randomly shifted k-meshes.", "BoltzTraP2 interpolated the bands from 864 k-points that symmetry leaves distinct, and misses further points near the edges by about 1 meV. The crystal's lattice planes lie up to 9.0 Å apart, so each k-point near a band edge was put on a line of 16 across the zone, at right angles to those planes. As a check, the sums were repeated with lines of half as many, and with a Fourier series that is smoother from one line to the next, and on a coarser mesh of the interpolated bands, each time with other random shifts. That changes the given tables of Seebeck coefficients and conductivities by 4% or less, with a coefficient's size taken as at least 86 μV/K and at most 500.", "The undoped crystal's own electrons and holes change the coefficient by 10 μV/K or more up to 10¹⁹ per cm³ at 300 K, up to 10²⁰ at 600 K and up to 10²⁰ at 900 K, and the second set's often at heavier doping and lower temperature too. Those values hang on the overlap, and on giving electrons and holes the same relaxation time.", "The undoped values hang on the overlap, and the coefficient above all on the assumption that electrons and holes have the same relaxation time.", "The highest power factor is sought among the dopings of 10¹⁷ to 10²¹ per cm³ that give the coefficient the carriers' own sign, and leave the Fermi level within 0.5 eV of the overlap. At 300, 600 and 900 K its coefficient is under 100 μV/K in size, so the carriers' own conduction of heat would leave a poor thermoelectric."]}, "run_times": {"this_property": ["r²SCAN single point, 2 runs (10 atoms): 12 s (36 k-points) and 30 s (160 k-points) on 4 vCPUs (AMD EPYC).", "r²SCAN single point with band energies (10 atoms, 120 k-points, bands at 102 k-points): 23 s on 16 vCPUs (AMD EPYC).", "r²SCAN single point with band energies, 3 runs (10 atoms, 120 k-points): from 23 s (bands at 22 k-points) to 34 s (bands at 14 k-points) on 4 vCPUs (AMD EPYC), summing to 80 s.", "r²SCAN+SOC single point with band energies, 9 runs (10 atoms, 60 k-points): from 17 s (bands at 4 k-points) to 69 s (bands at 78 k-points) on 16 vCPUs (AMD EPYC), summing to 6.3 min.", "Gaussian-process model of a hybrid's correction to the bands, 3 runs: 2 s each on 4 vCPUs, summing to 6 s.", "HSE06+SOC single point with band energies, 4 runs (10 atoms, 36 k-points, light settings): from 2.0 min (bands at 6 k-points) to 2.6 min (bands at 9 k-points) on 32 vCPUs (AMD EPYC), summing to 8.9 min.", "r²SCAN+SOC single point with band energies, 5 runs (10 atoms, 60 k-points): from 2.3 min to 3.0 min (both of those: bands at 95 k-points) on 16 vCPUs (Intel Xeon), summing to 13 min.", "BoltzTraP2, band interpolation and Boltzmann transport, 4 runs (10 atoms, 12 bands): from 20 s to 47 s (both of those: 864 irreducible k-points) on 4 vCPUs (AMD EPYC), summing to 2.3 min.", "BoltzTraP2, band interpolation and search for valleys (10 atoms, 12 bands, 397 irreducible k-points): 12 s on 4 vCPUs (AMD EPYC).", "Together these used 10 vCPU-hours."]}}